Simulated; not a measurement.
{"formula": "HfPd3", "space_group": "Pm-3m", "property": "relaxed structure and formation energy", "method": {"name": "r²SCAN", "program": "dft", "known_error": "On alloys and other crystals with few anions or none in our tests, it missed measured formation enthalpies by 0.05 eV per atom and volumes by 1.5% on average. Its competing phases and elements may have used any of our builds. Put on one zero, their energies agreed within 0.13 meV per atom in nine of ten, but about one magnetic run in fifty ended in another state."}, "notes": ["A learned potential took the relaxation's first steps, and DFT finished it. No distortion of lower symmetry was looked for, except any that an order of spins or orbitals brings, so the crystal may be unstable against one.", "The values with spin–orbit coupling rest on a further run, with no atom moved. All the others leave it out.", "The hull is built from a list of measured and predicted phases of these elements, in the same method. Most of those were relaxed by a learned potential and then loosely by DFT, which in a few left the potential's cell as it was.", "In our tests the cohesive energies of 22 transition metals missed by 0.4 eV per atom on average, and a compound carries its elements' errors in proportion.", "The states at the Fermi level are averaged over about 0.1 eV.", "The formation energy is relative to hcp Hf and fcc Pd (ferromagnetic in r²SCAN, unlike the real metal; the moments lower that metal by about 10 meV per Pd atom).", "The relaxed crystal is itself among the listed phases, one from the Materials Project."], "caution": "Some of these results are doubtful; see the notes after them.", "values": {"formation_energy_eV_per_atom": -0.865, "energy_above_hull_meV_per_atom": 16, "cohesive_energy_eV_per_atom": 5.53, "band_gap_eV": 0.0, "states_at_fermi_level_per_eV_per_atom": 0.13, "unenhanced_sommerfeld_coefficient_mJ_per_K2_per_mol_of_atoms": 0.3, "density_g_per_cm3": 13.1, "volume_Å3_per_atom": 15.77, "magnetic_order": "none", "formation_energy_with_spin_orbit_eV_per_atom": -0.866, "band_gap_with_spin_orbit_eV": 0.0, "states_at_fermi_level_with_spin_orbit_per_eV_per_atom": 0.13, "dimensions_of_bonding": 3, "is_polar": false, "nearest_neighbours_Å": {"Hf–Pd": 2.82}, "neighbours": {"Hf": "12 Pd at 2.82 Å [cuboctahedron]", "Pd": "4 Hf at 2.82 Å and 8 Pd at 2.82 Å [cuboctahedron]"}, "shortest_distances_of_other_pairs_Å": {"Hf–Hf": 3.98}, "lowest_mixture_of_other_formulas": [{"formula": "Hf3Pd7", "space_group": "C2/m", "share_of_atoms": 0.5, "formation_energy_eV_per_atom": -0.795, "structure_is_from": "Alexandria"}, {"formula": "HfPd4", "space_group": "P4/mmm", "share_of_atoms": 0.5, "formation_energy_eV_per_atom": -0.725, "structure_is_by_analogy": true}], "energy_above_that_mixture_meV_per_atom": -106}, "measured": ["Measured on HfPd3 (P63/mmc): formation enthalpy -354 kJ/mol (powder, direct synthesis calorimetry).", "Measured on HfPd3 (P63/mmc): volume 15.57 Å³/atom (diffraction)."], "structure": {"cell": {"a": 3.981}, "sites": [["Hf", "1a", 0, 0, 0], ["Pd", "3c", 0, 0.5, 0.5]], "relaxed_in": "r²SCAN", "before_relaxation": {"source": "a calculated one from the Materials Project", "space_group": "Pm-3m", "cell": {"a": 3.979}, "sites": [["Hf", "1a", 0, 0, 0], ["Pd", "3c", 0, 0.5, 0.5]]}}, "notes_on_the_results": {"notes": ["The crystal lies 16 meV per atom above another structure of this formula, a measured one (COD 1523506) in space group P6_3/mmc. That structure has a formation energy of −0.881 eV per atom and 15.8 Å³ per atom, and is listed with 16 atoms in its primitive cell. On its own mesh of k-points, that structure's gap is zero in r²SCAN.", "No lower state came from starting with parallel spins."]}, "run_times": {"relaxation_and_ground_state": ["The learned potential PET-MAD, first guess at the structure, which DFT may not use (4 atoms): 10 s on 4 vCPUs (Intel Xeon).", "r²SCAN single point, 4 runs (4 atoms): from 6 s (500 k-points, light settings) to 11 s (500 k-points, spin-polarised, light settings) on 4 vCPUs (Intel Xeon), summing to 31 s.", "r²SCAN relaxation, 2 runs (4 atoms, 4 steps): 7 s (686 k-points) and 22 s (3,456 k-points) on 4 vCPUs (Intel Xeon).", "r²SCAN single point with band energies (4 atoms, 686 k-points, bands at 140 k-points): 10 s on 4 vCPUs (Intel Xeon).", "r²SCAN single point with density of states (4 atoms, 2,000 k-points): 13 s on 4 vCPUs (Intel Xeon).", "r²SCAN+SOC single point with density of states (4 atoms, 2,000 k-points): 13 s on 16 vCPUs (Intel Xeon).", "Together these used 9.7 vCPU-minutes."]}}